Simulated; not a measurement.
{"formula": "Cr2Mn2Fe2GeSi", "space_group": "P-4m2", "property": "optical response and colour of a metal", "method": {"name": "r²SCAN", "program": "dft", "known_error": "In our tests on 21 metals, its reflectance near 633 nm missed the measured one by 4 percentage points in the median, but by 19 to 28 in copper, TiN and AuAl₂, and in an earlier test by 38 in VN."}, "notes": ["The spectrum is that of independent particles, without local fields or spin–orbit coupling. The free electrons' damping isn't calculated, but taken as 0.1 eV. The transitions between bands are smeared by 0.1 eV, and their lifetimes, which would smooth peaks and dips, are left out.", "A reflectance is a flat surface's at normal incidence, and the colour is that of its mirror reflection in daylight. They and ε are means over polarisations. The film is free-standing and has that mean ε, and the sunlight is AM1.5G. The sphere is far smaller than the wavelength, and a value for a range is a mean over photon energy.", "These are the figures of the magnetic order that is given, and can change much with that order. The plasma energy and colour can be far off if the moments are false.", "The lowest plasmon is taken as the first energy at which ε₁ rises through zero with an ε₂ under 2, or under 5 if that zero is sharp. The strongest peak of energy loss can lie far higher. Over 8 eV ε₁ often grazes zero, so the plasmon can be many eV wide, and another zero could have counted. Its energy hasn't been tested against measurement.", "The remaining notes are on the crystal's structure and ground state.", "r²SCAN puts the magnetic metals Cr, Fe and Co too low in energy beside many of their compounds, so one that has been made can seem unstable, most of all where that element is among its competing phases.", "r²SCAN can give a metal moments that are too large, or that the real one lacks, and can choose the wrong order."], "caution": "The crystal's structure or ground state is in some doubt; see the notes after the results.", "structure": {"cell": {"a": 3.733, "c": 7.456}, "sites": [["Cr", "1a", 0, 0, 0], ["Cr", "1c", 0.5, 0.5, 0.5], ["Mn", "2g", 0, 0.5, 0.2562], ["Fe", "2g", 0, 0.5, 0.7408], ["Ge", "1b", 0.5, 0.5, 0], ["Si", "1d", 0, 0, 0.5]], "relaxed_in": "r²SCAN", "starting_structure": "a calculated one from the Open Quantum Materials Database"}, "values": {"unscreened_plasma_energy_of_free_electrons_eV": 2.95, "least_unscreened_plasma_energy_over_polarisations_eV": 2.57, "polarisation_of_plasmon_and_onset": "across c", "lowest_plasmon_eV": 17.95, "interband_onset_eV": null, "reflectance_percent": {"450 nm": 52, "550 nm": 57, "633 nm": 61, "650 nm": 61}, "permittivity_at_633_nm": {"ε1": -1.5, "ε2": 30}, "interband_ε2": {"0.5 eV": 30, "0.75 eV": 23, "1 eV": 27, "1.25 eV": 30, "1.5 eV": 37, "2 eV": 29, "3 eV": 15, "5 eV": 8.3}, "plasmonic_quality_−ε1/ε2_at_633_nm": 0.05, "colour_CIELAB": {"L*": 81, "a*": 1, "b*": 6, "C*": 6}, "sunlight_absorbed_by_an_opaque_piece_percent": 43, "daylight_through_a_10_nm_film_percent": 19, "width_of_hyperbolic_range_eV": 0.0, "absorption_of_a_small_sphere_in_water_um2_per_um3": {"400 to 700 nm": 13, "700 to 1350 nm": 3.3}, "mean_interband_ε2_from_800_to_2500_nm": 28}, "ground_state": {"method": "r²SCAN", "program": "dft", "energy_above_hull_meV_per_atom": 112, "magnetic_order": "ferrimagnetic"}, "notes_on_the_results": {"notes": ["The free electrons' plasma energy is 2.95 eV (3.1 across c and 2.6 along c). The plasmon is given for light polarised across c, where the crystal conducts best. That polarisation's ε₁ first rises through zero at 0.73 eV, but with an ε₂ of 24 that is too damped to count as a plasmon. The lowest zero that is sharp, or has little loss, is the plasmon at 17.95 eV.", "Up to 8 eV, the mean ε₂ of the transitions between bands has a local peak of 40 at 1.6 eV. For light polarised across c, the ε₂ of the transitions between bands is already over 1 at 0.3 eV, the lowest energy that is looked at, so no onset is given. A clear window, in which it stays under 1 just above the plasmon, is looked for only where the plasmon lies under 5 eV.", "At 633 nm, by axis, ε is 3.4 + 29i across c and −11 + 33i along c. Depending on the polarisation, it reflects 58% across c and 68% along c, a contrast of 10 points.", "The absorption of a small sphere of it in water has no strong, clear peak between 0.5 and 5 eV, but rises to 59 μm² per μm³ by 5 eV. The sphere's plasmon needs ε₁ near −3.5 and a small ε₂.", "From 4.03 eV to 5.78 eV, ε₁ is negative for one polarisation and positive for another, and that is the widest of several such stretches. But to count as hyperbolic it has to be larger in size than ε₂ in both, and no such range is 0.05 eV wide. Within that stretch it comes nearest at 4.60 eV, where ε is −1.9 + 11i across c and 1.2 + 9.0i along c.", "The remaining notes are on the crystal's structure and ground state.", "The crystal's relaxation moved far from the starting structure."]}, "run_times": {"this_property": ["r²SCAN single point with independent-particle optics (8 atoms, 968 k-points, 484-point k-mesh for the optics, 121 bands, k·p interpolation between the k-points, spin-polarised): 2.6 min on 4 vCPUs (AMD EPYC)."]}}